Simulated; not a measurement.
{"formula": "RbInP2O7", "space_group": "P2_1/c", "property": "lattice thermal conductivity", "of": {"temperature_K": 300}, "method": {"name": "the phonons' Boltzmann equation with three-phonon, four-phonon and isotope scattering, and wave-like tunnelling between branches, on forces from r²SCAN", "program": "The DFT code, and phono3py 4.13, with our own scripts for the force constants, the four-phonon rates and the isotopes' scattering", "known_error": "In our test of r²SCAN near 300 K on 7 crystals with such strongly damped phonons, it was typically a factor of 1.4 from the measured value, and mostly too low. Our first tests had four-phonon rates from the quartic constants alone. With this record's method, on r²SCAN's or r²SCAN+rVV10's forces from the DFT code, 68 crystals' conductivities near 300 K lay a median of 12% above their measured values, and missed them by a factor of 1.3 on average. Most of those have no molecular ion."}, "notes": ["The conductivity is a mean over directions, for the perfect lattice as it is at 0 K, whether or not that survives to this temperature.", "The force constants were fitted to the forces in 70 randomly displaced supercells, with Born charges found by perturbation theory with r²SCAN.", "The strongest bonds set the cubic forces' share, which says little of a loosely held atom.", "The carriers' medians are weighted by the heat that each mode carries, and that of the free path needn't be the product of the other two. These medians follow whichever modes still carry the heat, so more scattering can raise them.", "Branches are counted from the lowest at each wavevector.", "The phonons' mesh has 125 wavevectors, and a listed mode's share of the heat is that of all its equivalent wavevectors together. The modes nearest Γ also stand for the longer waves that the mesh misses, so their shares, and those of the lowest frequencies, depend on the mesh. The four-phonon rates are sampled at random, so the lifetime and share of a mode that is scattered mostly that way can be far off.", "Tunnelling between branches is in the conductivity, and is left out of the shares of the heat and of the medians.", "An element's sites are numbered in the order in which the structure lists them.", "Wavevectors q are in the reciprocal axes of the conventional cell.", "The remaining notes are on the crystal's structure and ground state.", "The gap in r²SCAN is typically 20 to 30% too narrow, by our tests."], "caution": "Some of these results are doubtful; see the notes after them.", "structure": {"cell": {"a": 7.553, "b": 10.481, "c": 8.536, "beta": 105.56}, "sites": [["Rb", "4e", 0.1844, 0.1818, 0.0536], ["In", "4e", 0.2362, 0.5992, 0.2573], ["P", "4e", 0.1302, 0.5988, 0.8257], ["P", "4e", 0.4375, 0.6364, 0.6889], ["O", "4e", 0.0067, 0.0016, 0.2215], ["O", "4e", 0.0755, 0.731, 0.7539], ["O", "4e", 0.1371, 0.5913, 0.0022], ["O", "4e", 0.3232, 0.604, 0.5194], ["O", "4e", 0.335, 0.5687, 0.8109], ["O", "4e", 0.3697, 0.0805, 0.7672], ["O", "4e", 0.4528, 0.7217, 0.2302]], "relaxed_in": "r²SCAN", "starting_structure": "a measured one from the Crystallography Open Database"}, "values": {"conductivity_W_per_m_K": 0.96, "conductivity_by_axis_W_per_m_K": {"a": 0.86, "b": 0.91, "c": 1.1}, "isotopically_pure_conductivity_W_per_m_K": 0.96, "conductivity_in_100_nm_grains_W_per_m_K": 0.9, "conductivity_by_axis_within_one_100_nm_grain_W_per_m_K": {"a": 0.81, "b": 0.83, "c": 1.1}, "frequency_below_which_heat_is_carried_in_100_nm_grains_cm-1": {"50%": 54, "90%": 267}, "percent_of_heat_by_the_lowest_three_branches_in_100_nm_grains": 40, "lattice_thermal_diffusivity_mm2_per_s": 0.51, "isochoric_heat_capacity_MJ_per_m3_K": 1.89, "heat_carriers": {"median_free_path_nm": 3.2, "median_speed_km_per_s": 2.0, "median_lifetime_ps": 1.9, "percent_of_heat_capacity_that_carries_half_the_heat": 1.2}, "frequency_below_which_heat_is_carried_cm-1": {"50%": 50, "90%": 249}, "percent_of_heat_by_frequency_cm-1": {"0 to 100": 70, "100 to 200": 18, "200 to 300": 4, "300 to 400": 2, "400 to 500": 2, "500 to 600": 2, "over 600": 4}, "percent_of_heat_by_branch": {"1": 9, "2": 22, "3": 13, "4": 13, "5": 1, "6": 1, "7 to 132": 42}, "modes_that_carry_the_most_heat": [{"branch": 2, "at": "q = (0, 1/5, 0)", "equivalent_wavevectors": 2, "frequency_cm-1": 24, "speed_km_per_s": 3.6, "lifetime_ps": 21, "percent_of_heat": 6.8}, {"branch": 4, "at": "q = (0, 0, 1/5)", "equivalent_wavevectors": 2, "frequency_cm-1": 42, "speed_km_per_s": 4.7, "lifetime_ps": 5.4, "percent_of_heat": 4.0}, {"branch": 2, "at": "q = (0, 0, 1/5)", "equivalent_wavevectors": 2, "frequency_cm-1": 21, "speed_km_per_s": 2.5, "lifetime_ps": 16, "percent_of_heat": 3.5}, {"branch": 4, "at": "q = (1/5, 0, −1/5)", "equivalent_wavevectors": 2, "frequency_cm-1": 45, "speed_km_per_s": 3.9, "lifetime_ps": 4.8, "percent_of_heat": 2.7}, {"branch": 1, "at": "q = (1/5, 0, 0)", "equivalent_wavevectors": 2, "frequency_cm-1": 23, "speed_km_per_s": 2.3, "lifetime_ps": 12, "percent_of_heat": 2.5}, {"branch": 3, "at": "q = (1/5, 1/5, −1/5)", "equivalent_wavevectors": 4, "frequency_cm-1": 35, "speed_km_per_s": 2.6, "lifetime_ps": 6.1, "percent_of_heat": 2.4}, {"branch": 4, "at": "q = (0, 1/5, 1/5)", "equivalent_wavevectors": 4, "frequency_cm-1": 50, "speed_km_per_s": 3.7, "lifetime_ps": 3.2, "percent_of_heat": 2.4}, {"branch": 3, "at": "q = (0, 1/5, 0)", "equivalent_wavevectors": 2, "frequency_cm-1": 31, "speed_km_per_s": 4.2, "lifetime_ps": 5.0, "percent_of_heat": 2.2}], "heat_capacity_weighted_anharmonic_linewidth_percent_of_frequency": 4.2, "cubic_forces_at_classical_thermal_displacements_percent_of_harmonic": 13, "four_phonon_percent_of_heat_carrying_phonons_scattering": 17, "tunnelling_percent_of_conductivity": 42}, "ground_state": {"method": "r²SCAN", "program": "dft", "energy_above_hull_meV_per_atom": 0, "magnetic_order": "none"}, "notes_on_the_results": {"notes": ["The isotopes' scattering is by Tamura's formula, with each atom's density of modes from our own sum over 7,575 wavevectors, in place of phono3py's widths.", "The four-phonon rates are our own sum of the golden rule. Beside the quartic constants, their amplitude has the cubic ones in second order, which cancel much of the quartic term where stiff bonds swing.", "Resonances, which the three-phonon rates already count, are subtracted from the four-phonon ones, and a rate that then falls below zero is set to zero.", "The mean conductivity may not be converged, since in the relaxation-time approximation it changes by 11% between a coarser mesh of phonons and this one.", "The conductivity would be 17% higher without four-phonon scattering, and unchanged in the relaxation-time approximation.", "Our own correction for the longest sound waves, which phono3py's mesh samples poorly, gives 9% of the conductivity.", "The grains' walls are taken to scatter every phonon. The conductivity in grains includes 0.40 W/(m K) of tunnelling, which was calculated again with the walls' scattering added to the modes' widths. The values by axis within one grain include tunnelling.", "Tunnelling isn't calculated again for the mean values without four-phonon scattering and with one isotope of each element, but is held at 0.40 W/(m K).", "By the fitted force constants, the lowest optical mode at Γ is 35 cm⁻¹, with 71% of its kinetic energy on O (33% on O3 and 13% on O6), 17% on Rb and 11% on P; and the lowest mode of the waves that double the cell, at q = (0, 1/2, 0), is 37 cm⁻¹, with 33% of its kinetic energy on O, 27% on Rb, 26% on In and 14% on P. Under 40 cm⁻¹ the fit can be off by tens of cm⁻¹, and can hide a weak instability. A mode can be low because its atoms are heavy, so these shares needn't show which atom is held most loosely.", "At 300 K its phonons are strongly damped. Heat then also shifts their frequencies, which is left out, and can change the value by a third or more.", "A separate calculation of its harmonic spectrum, by frozen waves, found no imaginary mode at its own wavevectors."]}, "run_times": {"this_property": ["Drawing of randomly displaced supercells: 5 s on 4 vCPUs (Intel Xeon).", "r²SCAN single point, 74 runs: from 9 s (132 atoms, 2 k-points) to 1.7 min (220 atoms, 4 k-points) on 16 vCPUs, summing to 38 min.", "r²SCAN DFPT permittivity and Born charges with their ground state (44 atoms, 20 k-points, further k-points of its own for the field's response): 60 s on 16 vCPUs (Intel Xeon).", "phono3py and our own script, phonon Boltzmann transport with three-phonon scattering and randomly sampled four-phonon processes, after a fit of force constants to given forces (44 atoms, 125 three-phonon q-points): 34 min on 16 vCPUs (Intel Xeon).", "Together these used 19 vCPU-hours."]}}